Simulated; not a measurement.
{"formula": "CuInO2", "space_group": "R-3m", "property": "relaxed structure and ground state", "method": {"name": "LAK", "program": "VASP 6.6.1", "in_general": "The crystal is relaxed with density functional theory in VASP, a plane-wave PAW code, using LAK, a meta-GGA functional, with spin. DFT starts from a learned potential's guess (PET-MAD or PET-OMat) where that lies near the starting structure, and from the starting structure too where the guess goes far. A few collinear magnetic orders are tried wherever a moment survives, and the relaxation keeps the starting symmetry unless such an order lowers it. All this is at 0 K, for perfectly ordered crystals, without zero-point energy, spin–orbit coupling, a Hubbard U or long-range dispersion forces. VASP gives the energies, forces and stresses, and our own optimiser moves the atoms and the cell, with the stress corrected for the finite cutoff."}, "values": {"volume_Å3_per_atom": 14.19, "density_g_per_cm3": 6.16, "formation_energy_eV_per_atom": -1.482, "band_gap_eV": 0.71, "least_direct_gap_eV": 1.3, "magnetic_order": "none"}, "structure": {"cell": {"a": 3.354, "c": 17.48}, "sites": [["Cu", "3a", 0, 0, 0], ["In", "3b", 0, 0, 0.5], ["O", "6c", 0, 0, 0.1062]], "relaxed_in": "LAK", "starting_structure": "a measured one from the Crystallography Open Database", "before_relaxation": {"space_group": "R-3m", "cell": {"a": 3.292, "c": 17.388}, "sites": [["Cu", "3a", 0, 0, 0], ["In", "3b", 0, 0, 0.5], ["O", "6c", 0, 0, 0.1061]]}}, "measured": ["Measured at an unlisted temperature: a = 3.292 Å and c = 17.388 Å (Shimode et al., Journal of Solid State Chemistry 151, 16, 2000; COD 1521924). The relaxed volume is 4.3% larger. In the measured cell, the relaxed fractional coordinates put every atom within 0.01 Å of its measured place."], "notes_on_the_results": {"notes": ["Relaxed CuInO₂: space group R-3m, 4 atoms in the primitive cell, 14.19 Å³ per atom, 6.16 g/cm³", "Neighbours: Cu has 2 O at 1.86 Å (180° apart). In has 6 O at 2.21 Å [InO₆ octahedron, angles 81 to 99°]. O has 1 Cu at 1.86 Å and 3 In at 2.21 Å. The shortest Cu–Cu distance is 3.35 Å, In–In 3.35 Å and Cu–In 3.50 Å.", "Formation energy: −1.482 eV per atom, from fcc Cu (space group Fm-3m), tetragonal In (space group I4/mmm) and O₂ molecules.", "Magnetism: no moments. No lower state came from starting with parallel or opposed spins.", "Band gap (LAK): 0.71 eV, indirect, from a point near k = (0.32, 0.36, 0.5) to Γ. The least direct gap is 1.30 eV, at Γ. Here k is in the reciprocal axes of the conventional cell."]}, "run_times": {"this_calculation": ["VASP, LAK single point, 6 runs: from 22 s (4 atoms, 200 k-points, light settings) to 2.1 min (8 atoms, 100 k-points, spin-polarised, light settings) on 4 vCPUs (Intel Xeon), summing to 5.7 min.", "The learned potential PET-OMat, finite-difference Hessian to precondition DFT's relaxation (4 atoms): 10 s on 4 vCPUs (AMD EPYC).", "VASP, LAK relaxation (4 atoms, 196 k-points, 3 steps): 94 s on 4 vCPUs (Intel Xeon).", "VASP, LAK single point with band energies (4 atoms, 400 k-points, bands at 241 k-points): 2.1 min on 4 vCPUs (Intel Xeon).", "Together these used 38 vCPU-minutes."]}}